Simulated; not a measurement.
{"formula": "C13H17NO3", "space_group": "P-1", "property": "relaxed structure and formation energy", "method": {"name": "r²SCAN+rVV10", "program": "dft", "known_error": "On molecular and organic crystals with hydrogen in our tests, none with a Hubbard U, it put 14 formation energies 0.1 eV per atom below their measured enthalpies, and made volumes 5% too small, on average. Its competing phases and elements may have used any of our builds. Put on one zero, their energies agreed within 0.13 meV per atom in nine of ten, but about one magnetic run in fifty ended in another state."}, "notes": ["The hull is built from a list of measured and predicted phases of these elements, in the same method. Most of those were relaxed by a learned potential and then loosely by DFT, which in a few left the potential's cell as it was.", "The formation energy leaves out zero-point energy, which matters with so much hydrogen, and in our tests those of compounds rich in N–H bonds lay 0.06 to 0.19 eV per atom below their measured enthalpies.", "The cohesive energy is relative to free atoms, and not to free molecules.", "An organic compound can lie far above the hull and still keep, since its bonds change only over high barriers.", "The groups are judged by their atoms' distances, and leave out bonds to metals.", "A label such as C1 counts that element's sites, in the structure's order.", "The formation energy is relative to graphite, H₂ molecules, O₂ molecules and N₂ molecules.", "Our list of phases has no other structure of this formula, so none was compared.", "In a crystal of molecules, the gap in r²SCAN+rVV10 was typically 35 to 45% narrower than by G₀W₀ in our tests."], "structure": {"cell": {"a": 5.668, "b": 9.519, "c": 11.425, "alpha": 103.23, "beta": 92.74, "gamma": 104.67}, "sites": [["C", "2i", 0.0269, 0.3483, 0.0474], ["C", "2i", 0.1466, 0.9027, 0.7706], ["C", "2i", 0.1598, 0.846, 0.6481], ["C", "2i", 0.2047, 0.7536, 0.0236], ["C", "2i", 0.2067, 0.8537, 0.1276], ["C", "2i", 0.2326, 0.2786, 0.6499], ["C", "2i", 0.2886, 0.5118, 0.6045], ["C", "2i", 0.3512, 0.0001, 0.8447], ["C", "2i", 0.3823, 0.8848, 0.6008], ["C", "2i", 0.4153, 0.3454, 0.762], ["C", "2i", 0.411, 0.0201, 0.3247], ["C", "2i", 0.4239, 0.9586, 0.202], ["C", "2i", 0.4751, 0.5891, 0.7144], ["H", "2i", 0.0246, 0.1297, 0.1912], ["H", "2i", -0.0012, 0.7706, 0.5903], ["H", "2i", 0.031, 0.8557, 0.1611], ["H", "2i", 0.0464, 0.2798, 0.673], ["H", "2i", 0.1039, 0.5152, 0.628], ["H", "2i", 0.2337, 0.1629, 0.6104], ["H", "2i", 0.237, 0.9916, 0.3614], ["H", "2i", 0.252, 0.5164, 0.8381], ["H", "2i", 0.3325, 0.5671, 0.5316], ["H", "2i", 0.337, 0.0445, 0.9395], ["H", "2i", 0.3385, 0.4082, 0.3075], ["H", "2i", 0.3752, 0.7425, 0.9881], ["H", "2i", 0.3633, 0.2891, 0.8336], ["H", "2i", 0.3961, 0.8394, 0.506], ["H", "2i", 0.3996, 0.6589, 0.2577], ["H", "2i", 0.4383, 0.4421, 0.1164], ["H", "2i", 0.4645, 0.7033, 0.7517], ["O", "2i", 0.01, 0.446, 0.1401], ["O", "2i", 0.2292, 0.331, 0.0134], ["O", "2i", 0.2935, 0.3597, 0.5601], ["N", "2i", 0.4229, 0.505, 0.8089]], "relaxed_in": "r²SCAN+rVV10", "before_relaxation": {"source": "a measured one from the Crystallography Open Database", "space_group": "P-1", "cell": {"a": 5.737, "b": 9.753, "c": 11.776, "alpha": 103.27, "beta": 93.47, "gamma": 105.49}, "sites": [["C", "2i", 0.0213, 0.3425, 0.0471], ["C", "2i", 0.1417, 0.9058, 0.7673], ["C", "2i", 0.155, 0.8516, 0.6495], ["C", "2i", 0.2093, 0.757, 0.0262], ["C", "2i", 0.2148, 0.8524, 0.126], ["C", "2i", 0.2324, 0.2894, 0.6581], ["C", "2i", 0.2911, 0.5137, 0.6094], ["C", "2i", 0.3446, 0.0018, 0.8409], ["C", "2i", 0.3742, 0.8923, 0.6058], ["C", "2i", 0.4125, 0.3582, 0.7676], ["C", "2i", 0.4211, 0.0138, 0.3204], ["C", "2i", 0.4331, 0.9556, 0.2022], ["C", "2i", 0.4754, 0.593, 0.7165], ["H", "2i", 0.0081, 0.1233, 0.2021], ["H", "2i", 0.0143, 0.7868, 0.5988], ["H", "2i", 0.0618, 0.8549, 0.1517], ["H", "2i", 0.0675, 0.2917, 0.6771], ["H", "2i", 0.1263, 0.5157, 0.6288], ["H", "2i", 0.2287, 0.1852, 0.6284], ["H", "2i", 0.2701, 0.9887, 0.3508], ["H", "2i", 0.273, 0.5248, 0.8337], ["H", "2i", 0.3279, 0.5646, 0.5461], ["H", "2i", 0.3328, 0.0393, 0.9216], ["H", "2i", 0.3583, 0.4033, 0.3037], ["H", "2i", 0.36, 0.7511, 0.9993], ["H", "2i", 0.3623, 0.306, 0.829], ["H", "2i", 0.3843, 0.8556, 0.5248], ["H", "2i", 0.4243, 0.6502, 0.2495], ["H", "2i", 0.451, 0.4376, 0.1261], ["H", "2i", 0.4677, 0.6953, 0.7445], ["O", "2i", 0.0042, 0.4352, 0.1375], ["O", "2i", 0.2206, 0.3272, 0.0157], ["O", "2i", 0.2942, 0.3649, 0.569], ["N", "2i", 0.4236, 0.5151, 0.8103]]}}, "values": {"formation_energy_eV_per_atom": -0.239, "energy_above_hull_meV_per_atom": 164, "cohesive_energy_eV_per_atom": 4.75, "band_gap_eV": 3.11, "gap_is_direct": false, "least_direct_gap_eV": 3.24, "density_g_per_cm3": 1.35, "volume_Å3_per_atom": 8.48, "magnetic_order": "none", "covalent_groups_of_non_metals_per_formula_unit": {"C9H7O2": 1, "C4H10NO": 1}, "dimensions_of_bonding": 0, "is_polar": false, "nearest_neighbours_Å": {"H–N": 1.06, "C–H": 1.08, "C–O": 1.27, "C–C": 1.34}, "neighbours": {"C1": "2 O at 1.27 Å (124° apart) and 1 C at 1.49 Å", "C2, C3, C4, C5, C8, C9 and C11": "1 H at 1.08 to 1.09 Å and 2 C at 1.34 to 1.49 Å (C–C–C 119 to 126°)", "C6 and C7": "2 H at 1.09 to 1.10 Å (109 to 110° apart), 1 O at 1.42 to 1.43 Å and 1 C at 1.51 Å (O–C–C 111°)", "C10 and C13": "2 H at 1.09 Å (109 to 110° apart), 1 N at 1.48 Å and 1 C at 1.51 Å (N–C–C 109°)", "C12": "3 C (2 at 1.40 and 1 at 1.46 Å)", "H1, H2, H3, H4, H5, H6, H7, H9, H10, H11, H12, H13, H14, H15 and H17": "1 C at 1.08 to 1.10 Å", "H8 and H16": "1 N at 1.06 to 1.07 Å, facing 1 O at 1.60 to 1.63 Å (N–H···O 167 to 168°)", "O1 and O2": "1 C at 1.27 Å", "O3": "2 C at 1.42 and 1.43 Å (110° apart)", "N": "2 H at 1.06 and 1.07 Å (108° apart) and 2 C at 1.48 Å (C–N–C 111°)"}, "lowest_mixture_of_other_formulas": [{"formula": "C", "share_of_atoms": 0.324}, {"formula": "CH4", "space_group": "I-43m", "share_of_atoms": 0.294, "formation_energy_eV_per_atom": -0.258, "structure_is_from": "the Materials Project"}, {"formula": "NH3·H2O", "space_group": "Pbca", "share_of_atoms": 0.206, "formation_energy_eV_per_atom": -0.675}, {"formula": "H2O", "space_group": "R-3", "share_of_atoms": 0.176, "formation_energy_eV_per_atom": -1.067, "structure_is_from": "the Materials Project"}], "energy_above_that_mixture_meV_per_atom": 164}, "measured": ["Measured at 200 K: a = 5.737 Å, b = 9.753 Å, c = 11.776 Å, α = 103.27°, β = 93.47° and γ = 105.49° (Smith, Acta Crystallographica E, 2015; COD 2241231). The relaxed volume is 5.9% smaller. In the measured cell, the relaxed fractional coordinates put every atom but H within 0.14 Å of its measured place, and every H within 0.28 Å. A measured place of H is often rough, above all where it was found with X-rays, which hardly see H and put it too near the atom that it is bonded to."], "notes_on_the_results": {"notes": ["DFT reaches this structure both by itself and after a learned potential has taken the relaxation's first steps. No distortion of lower symmetry was looked for, except any that an order of spins or orbitals brings, so the crystal may be unstable against one.", "Its volume ends 6% smaller than in the measured structure from which it began. The calculation leaves out thermal and zero-point expansion.", "The strongest bonds, judged by their lengths, form separate C₉H₇O₂ and C₄H₁₀ON groups, and the shortest contact between those is H–O at 1.60 Å. Between atoms other than H it is O–N at 2.66 Å.", "No moments survive from a start with parallel spins.", "The band gap is indirect, from the zone-boundary point k = (0.5, −0.5, 0) to the zone-boundary point k = (0, 0.5, 0). The least direct gap lies at a point near k = (0.06, −0.31, 0). Here k is in the reciprocal axes of the conventional cell."]}, "run_times": {"relaxation_and_ground_state": ["The learned potential PET-MAD, first guess at the structure, which DFT may not use (68 atoms): 59 s on 4 vCPUs (AMD EPYC).", "r²SCAN+rVV10 single point, 2 runs (68 atoms, 16 k-points, spin-polarised): 14 to 16 s each on 16 vCPUs (AMD EPYC).", "r²SCAN+rVV10 relaxation, 4 runs (68 atoms): from 16 s (12 k-points, 7 steps) to 36 s (16 k-points, 14 steps) on 16 vCPUs (AMD EPYC), summing to 1.9 min.", "r²SCAN+rVV10 single point with band energies, 2 runs (68 atoms, 16 k-points): 14 s (bands at 30 k-points) and 21 s (bands at 53 k-points) on 16 vCPUs (AMD EPYC).", "Together these used 51 vCPU-minutes."]}}